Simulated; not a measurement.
{"formula": "IrI4", "space_group": "C2/m", "property": "spin–orbit splittings at the band edges", "method": {"name": "r²SCAN with spin–orbit coupling", "program": "dft", "known_error": "In our tests on 11 semiconductors with no atom heavier than tellurium, r²SCAN's split-off energies were typically 5% under the measured ones (in Carrier and Wei, arXiv:cond-mat/0403409), while its gaps are usually too narrow, and its spin splittings have had only one test against measurement (Sakano et al., arXiv:1205.3005)."}, "notes": ["The bands, and so the gap, were made self-consistent with spin–orbit coupling, with no atom moved.", "The crystal has an inversion, which with time reversal keeps every level twofold, so no band's spins are split.", "Coordinates of k are in the reciprocal axes of the conventional cell.", "The remaining notes are on the crystal's structure and ground state.", "In our tests on compounds of Rh, Ir, Pd, Pt or Au with oxygen or a halogen, the gap in r²SCAN+rVV10 was typically 30 to 50% narrower than HSE06's, which may itself be too wide.", "With spin–orbit coupling a gap in r²SCAN+rVV10 is usually too narrow, so it needn't be nearer the real one than the gap without."], "structure": {"cell": {"a": 6.776, "b": 11.913, "c": 11.243, "beta": 105.22}, "sites": [["Ir", "4g", 0, 0.1658, 0], ["I", "4i", 0.0802, 0, 0.3983], ["I", "4i", 0.2196, 0, 0.1325], ["I", "8j", 0.2375, 0.3197, 0.1401]], "relaxed_in": "r²SCAN+rVV10", "starting_structure": "a calculated one from the Alexandria database"}, "values": {"r²SCAN_gap_without_the_coupling_eV": 1.47, "r²SCAN_gap_with_the_coupling_eV": 1.36, "valence_top_at": "zone-boundary point k = (0, 1, 0.5)", "conduction_bottom_at": "near k = (0.38, 0, −0.5)", "valence_spin_splitting_meV": 0, "valence_spin_splitting_coefficient_α_eV_Å": 0, "conduction_spin_splitting_meV": 0, "conduction_spin_splitting_coefficient_α_eV_Å": 0}, "ground_state": {"method": "r²SCAN+rVV10", "program": "dft", "energy_above_hull_meV_per_atom": 55, "magnetic_order": "none"}, "notes_on_the_results": {"notes": ["Without the coupling, neither edge is a threefold level that lies clear of the other bands, so no split-off energy is given."]}, "run_times": {"this_property": ["r²SCAN single point, 2 runs (10 atoms): 10 s (24 k-points) and 25 s (96 k-points) on 4 vCPUs (Intel Xeon).", "r²SCAN single point with band energies (10 atoms, 24 k-points, bands at 67 k-points): 12 s on 16 vCPUs (Intel Xeon).", "r²SCAN single point with band energies, 2 runs (10 atoms, 24 k-points): 27 s (bands at 23 k-points) and 34 s (bands at 40 k-points) on 4 vCPUs (Intel Xeon).", "r²SCAN+SOC single point with band energies (10 atoms, 24 k-points, with a search for the band edges over many further k-points): 25 s on 16 vCPUs (Intel Xeon).", "Together these used 16 vCPU-minutes."]}}